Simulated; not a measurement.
{"formula": "Mg13Ir3", "space_group": "R-3c", "property": "surface energy and work function", "of": {"face": "(1 1 -2 0)", "termination": "half a plane of Mg, with 2 Mg at 0.89 Å beneath it as cut"}, "method": {"name": "r²SCAN on a slab", "program": "dft", "known_error": "In our r²SCAN tests, work functions were 0.2 eV too low on average and up to 0.7 (37 faces of 16 crystals), and five elements' mean surface energies within 21% of measurement; compounds' are untested."}, "notes": ["The surface stress is rough: in our test on one face of a metal, it went from 0.8 to 1.9 N/m with the mesh and the thickness.", "The cut leaves half of one plane on each side, and a face that ends in a whole plane can have very different values.", "The cut breaks 28.3 Mg–Mg (2.91 to 3.19 Å) and 10.3 Mg–Ir (2.69 to 2.75 Å) bonds per nm², for the two new faces together.", "The slab is bare and stoichiometric. A learned potential (PET-OMat) chose its cut and starting positions, from which r²SCAN relaxed it, with its middle held. A reconstruction may have been missed, and no other thickness was tried.", "The values leave out spin–orbit coupling."], "caution": "Some of these results are doubtful; see the notes after them.", "values": {"surface_energy_J_per_m2": 1.0, "work_function_eV": 3.3, "tensile_surface_stress_averaged_over_directions_N_per_m": 0.8, "outer_atoms_move_out_from_slab_middle_A": {"Mg": {"least": -0.09, "greatest": 0.2}}}, "structure": {"cell": {"a": 15.983, "c": 8.436}, "sites": [["Mg", "6a", 0, 0, 0.25], ["Mg", "18d", 0.5, 0, 0], ["Mg", "18e", 0.3686, 0, 0.25], ["Mg", "36f", 0.0318, 0.1757, 0.0789], ["Ir", "18e", 0.8279, 0, 0.25]], "relaxed_in": "r²SCAN", "starting_structure": "a measured one from the Crystallography Open Database", "slab": {"atoms": 64, "thickness_A": 16.0, "surface_cell": {"a": 8.44, "b": 9.65, "gamma": 73.1}}}, "ground_state": {"method": "r²SCAN", "program": "dft", "energy_above_hull_meV_per_atom": 20, "magnetic_order": "none"}, "notes_on_the_results": {"notes": ["Relaxing moves Mg atoms by up to 2.1 Å, so the values are of a face that has rearranged, and may no longer end as it was cut.", "Another cut of this face gives 1.06 J/m², as the mean of its two sides."]}, "run_times": {"this_property": ["The learned potential PET-OMat, first guess at the structure, which DFT may not use (32 atoms): 10 s on 4 vCPUs (AMD EPYC).", "The learned potential PET-OMat, screening and relaxations of candidate slabs, 4 runs: from 82 s (at most 112 atoms, 1 face) to 6.5 min (at most 112 atoms, 7 faces) on 16 vCPUs (AMD EPYC), summing to 15 min.", "r²SCAN relaxation in a fixed cell, 6 runs (cell with vacuum): from 2.0 min (64 atoms, 16 k-points, 4 steps) to 5.4 min (96 atoms, 12 k-points, 10 steps) on 16 vCPUs (AMD EPYC), summing to 19 min.", "r²SCAN single point, 9 runs: from 54 s (32 atoms, 324 k-points) to 3.4 min (32 atoms, 408 k-points) on 16 vCPUs (AMD EPYC), summing to 19 min.", "Together these used 14 vCPU-hours.", "These runs were for 6 cuts of its faces together."]}}